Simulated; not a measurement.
{"formula": "CsZnInI4", "space_group": "P2_1/m", "property": "orbital make-up of the electronic states", "method": {"name": "r²SCAN+rVV10, with Löwdin's projections of the states", "program": "our DFT code", "known_error": "In our tests on 61 crystals, our DFT code and VASP agreed within 0.05 eV on a centre and 1 point on a share nine times in ten, but another choice of orbitals often changes a share by 10 to 60% of itself, and typically moves a centre by 0.1 eV, or by 0.3 for an early metal's d and 0.7 for a metal's p."}, "notes": ["Our DFT code projects the states on free atoms' orbitals, made orthogonal by Löwdin's method, and our own script averages over energy, so counts and shares are approximate.", "A shell's centre is the mean energy of the middle 80% of its filled states, over all its element's atoms, and its marks are the means around their 10% and 90% points. Its count includes its share of the bonds, so a formally empty shell has one too.", "In our tests against measurement (in arXiv:1505.05245 and arXiv:2007.11150), r²SCAN put the d states of Zn and Cd 1.6 to 3.2 eV too high.", "Energies are from the valence-band top, and states are counted down to −17 eV. A shell may have gaps between its marks, so its centre is a mean and needn't be a level. Weight in a distant band can pull a mark far out, and the centre too.", "The shares of the highest filled and the lowest empty state are means over any states that are degenerate with them. Those within 0.3 eV can differ, since a flatter band nearby can outweigh that state.", "The rest of the states lies in shells that aren't named, such as most elements' outer s, or in no orbital, as between the atoms. Most metals' empty p shells aren't projected on, so their neighbours' counts and shares take in part of that weight.", "The empty d shell of Cs isn't projected on, so the other atoms' shares take in part of that weight.", "These states are calculated without spin–orbit coupling, which would split Cs 5p, I 5p and In 5p.", "The remaining notes are on the crystal's structure and ground state.", "The gap of a halide in r²SCAN+rVV10 is typically 25 to 35% too narrow, by our tests.", "With spin–orbit coupling a gap in r²SCAN+rVV10 is usually too narrow, so it needn't be nearer the real one than the gap without."], "structure": {"cell": {"a": 7.031, "b": 8.086, "c": 11.038, "beta": 113.87}, "sites": [["Cs", "2e", 0.2078, 0.25, 0.4174], ["Zn", "2e", 0.6738, 0.25, 0.7967], ["In", "2e", 0.3111, 0.25, 0.9706], ["I", "2e", 0.8807, 0.25, 0.6485], ["I", "2e", 0.8989, 0.25, 0.0508], ["I", "4f", 0.4413, 0.5135, 0.7414]], "relaxed_in": "r²SCAN+rVV10", "starting_structure": "a calculated one from the Alexandria database"}, "values": {"filled_shells": {"Cs 5p": {"electrons_per_atom": 6.0, "centre_eV": -8.13, "lower_mark_eV": -8.2, "upper_mark_eV": -8.1}, "Zn 3d": {"electrons_per_atom": 10.0, "centre_eV": -6.69, "lower_mark_eV": -6.8, "upper_mark_eV": -6.6}, "In 5s": {"electrons_per_atom": 2.0, "centre_eV": -2.71, "lower_mark_eV": -4.4, "upper_mark_eV": -0.4}, "In 5p": {"electrons_per_atom": 1.0, "centre_eV": null, "lower_mark_eV": null, "upper_mark_eV": -1.3}, "I 5p": {"electrons_per_atom": 5.5, "centre_eV": -1.9, "lower_mark_eV": -3.8, "upper_mark_eV": -0.9}}, "shares_within_0.3_eV_of_the_valence_band_top_percent": {"I 5p": 60, "In 5s": 36, "In 5p": 1, "the rest": 2}, "shares_within_0.3_eV_of_the_conduction_band_bottom_percent": {"In 5p": 52, "I 5p": 14, "the rest": 34}, "shares_of_the_highest_filled_state_percent": {"I 5p": 61, "In 5s": 37, "the rest": 2}, "shares_of_the_lowest_empty_state_percent": {"In 5p": 75, "I 5p": 8, "the rest": 17}}, "ground_state": {"method": "r²SCAN+rVV10", "program": "our DFT code", "energy_above_hull_meV_per_atom": 9, "magnetic_order": "none"}, "notes_on_the_results": {"notes": ["Part of In 5p lies far down, among the s bands, which pull its lower mark down to −12.3 eV, and can pull its centre too, which comes out at −3.79 eV, so neither is given as a value.", "The highest energy at which Cs 5p holds most of the states is −8.07 eV, and the next band begins 1.30 eV above that."]}, "run_times": {"this_property": ["Our DFT code, r²SCAN+rVV10 single point with density of states (14 atoms, 36 k-points, 336-point k-mesh for the density of states): 1.7 min on 16 vCPUs (Intel Xeon)."]}}